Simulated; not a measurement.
{"formula": "Na2Sr3US6", "space_group": "C2/m", "property": "a calculation that gave no result", "of": {"calculation": "an absorption spectrum", "settings": {"gap": "HSE06", "wavelength": 589, "thickness": 500}}, "method": {"name": "an absorption spectrum, for the crystal as relaxed in r²SCAN+rVV10", "program": "dft"}, "notes": ["The remaining notes are on the crystal's structure and ground state.", "A partly filled 5f shell has several states in r²SCAN, and a calculation can end in one that is up to 0.1 eV per atom above the lowest, with another gap and another ranking of the magnetic orders.", "The ground state's moments on uranium are the spins alone, without the orbital moments that spin–orbit coupling brings. The real moments on uranium, and their order, may be quite different, or they may vanish.", "With moments on an open 5f shell, the gap in r²SCAN+rVV10 was typically one to two thirds of HSE06's in our tests, both without spin–orbit coupling, which may narrow them.", "r²SCAN+rVV10 can choose the wrong magnetic order, or give one to a crystal that really has none."], "structure": {"cell": {"a": 7.182, "b": 12.431, "c": 7.118, "beta": 109.43}, "sites": [["Na", "4g", 0, 0.1657, 0], ["Sr", "2c", 0, 0, 0.5], ["Sr", "4h", 0, 0.3275, 0.5], ["U", "2b", 0, 0.5, 0], ["S", "4i", 0.2683, 0, 0.2363], ["S", "8j", 0.2367, 0.3428, 0.2368]], "relaxed_in": "r²SCAN+rVV10", "starting_structure": "a calculated one from the Alexandria database"}, "ground_state": {"method": "r²SCAN+rVV10", "program": "dft", "energy_above_hull_meV_per_atom": 31, "magnetic_order": "antiferromagnetic"}, "notes_on_the_results": {"notes": ["The electrons settled in another state when the spectrum was calculated."]}, "run_times": {"this_calculation": ["r²SCAN+rVV10 single point with independent-particle optics, with its SCF unconverged (24 atoms, 72 k-points, 163 empty bands, spin-polarised): 5.1 min on 16 vCPUs (Intel Xeon).", "r²SCAN+rVV10 single point with independent-particle optics (24 atoms, 72 k-points, 1 k-point for the optics, 90 empty bands, spin-polarised): 14 min on 16 vCPUs (Intel Xeon).", "Together these used 5.0 vCPU-hours."]}}